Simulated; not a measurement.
{"formula": "Ba2MnS3", "space_group": "Pnma", "property": "shifts of the vibrations at Γ with pressure", "method": {"name": "harmonic modes at Γ, from force constants by displacements in r²SCAN+rVV10, in cells with 2% less and more volume, with the shape and atoms relaxed, in the same magnetic order", "program": "The DFT code, with our own scripts for the modes and their slopes", "known_error": "We haven't tested a magnet's slopes against measurement, but in 14 insulators without moments, half of 62 measured slopes, all under 10 cm⁻¹ per GPa, were met within 0.4."}, "notes": ["A Grüneisen parameter is −d ln ν/d ln V, and a slope is that times the frequency over the bulk modulus, both at zero pressure and 0 K.", "Under 50 cm⁻¹ neither a Grüneisen parameter nor a slope counts as a value, since a small error in the forces can change them much.", "In our tests, two codes' Grüneisen parameters differed by up to 0.15 for lines above 170 cm⁻¹, and mostly by up to 0.4 for those from 90 to 150, and none under 90 was compared. For a line near 90 cm⁻¹ that pressure softens fast, they were −5.9 and −4.4.", "Polar modes are taken at their transverse frequencies.", "The magnetic order lowers the symmetry, and so splits some lines. Their means are given.", "The remaining notes are on the crystal's structure and ground state.", "Without a U, the gap in r²SCAN+rVV10 of a compound with moments on an open d shell can be several times too narrow.", "r²SCAN+rVV10 can choose the wrong magnetic order, or give one to a crystal that really has none."], "values": {"highest_mode_slope_cm-1_per_GPa": 5.5, "highest_mode_gruneisen_parameter": 0.83, "least_gruneisen_parameter_of_modes_from_50_cm-1": 0.6, "modes": [{"frequency_cm-1": 40, "symmetry": "Ag", "allowed_in": "Raman", "gruneisen_parameter": null, "slope_cm-1_per_GPa": null, "kinetic_energy_and_motion": "Ba 75%, S 17%"}, {"frequency_cm-1": 45, "symmetry": "Au", "allowed_in": "neither Raman nor infrared", "gruneisen_parameter": null, "slope_cm-1_per_GPa": null, "kinetic_energy_and_motion": "Ba 75%, S 16%"}, {"frequency_cm-1": 46, "symmetry": "B1g", "allowed_in": "Raman", "gruneisen_parameter": null, "slope_cm-1_per_GPa": null, "kinetic_energy_and_motion": "Ba 67%, S 21%"}, {"frequency_cm-1": 50, "symmetry": "B1u", "allowed_in": "infrared", "gruneisen_parameter": null, "slope_cm-1_per_GPa": null, "kinetic_energy_and_motion": "Ba 72%, S 16%"}, {"frequency_cm-1": 65, "symmetry": "B3g", "allowed_in": "Raman", "gruneisen_parameter": 1.5, "slope_cm-1_per_GPa": 2.0, "kinetic_energy_and_motion": "Ba 92%"}, {"frequency_cm-1": 67, "symmetry": "B1g", "allowed_in": "Raman", "gruneisen_parameter": 1.4, "slope_cm-1_per_GPa": 2.0, "kinetic_energy_and_motion": "Ba 94%"}, {"frequency_cm-1": 67, "symmetry": "B2g", "allowed_in": "Raman", "gruneisen_parameter": 1.6, "slope_cm-1_per_GPa": 2.2, "kinetic_energy_and_motion": "Ba 76%, S 15%"}, {"frequency_cm-1": 68, "symmetry": "B3u", "allowed_in": "infrared", "gruneisen_parameter": 0.6, "slope_cm-1_per_GPa": 0.8, "kinetic_energy_and_motion": "Ba 87%"}, {"frequency_cm-1": 71, "symmetry": "B2u", "allowed_in": "infrared", "gruneisen_parameter": 1.7, "slope_cm-1_per_GPa": 2.4, "kinetic_energy_and_motion": "Ba 90%"}, {"frequency_cm-1": 71, "symmetry": "Ag", "allowed_in": "Raman", "gruneisen_parameter": 1.9, "slope_cm-1_per_GPa": 2.7, "kinetic_energy_and_motion": "Ba 91%"}, {"frequency_cm-1": 75, "symmetry": "Ag", "allowed_in": "Raman", "gruneisen_parameter": 1.4, "slope_cm-1_per_GPa": 2.2, "kinetic_energy_and_motion": "Ba 76%"}, {"frequency_cm-1": 78, "symmetry": "B2g", "allowed_in": "Raman", "gruneisen_parameter": 2.2, "slope_cm-1_per_GPa": 3.5, "kinetic_energy_and_motion": "Ba 89%"}, {"frequency_cm-1": 83, "symmetry": "B3u", "allowed_in": "infrared", "gruneisen_parameter": 1.7, "slope_cm-1_per_GPa": 2.9, "kinetic_energy_and_motion": "Ba 93%"}, {"frequency_cm-1": 87, "symmetry": "B2g", "allowed_in": "Raman", "gruneisen_parameter": 1.0, "slope_cm-1_per_GPa": 1.9, "kinetic_energy_and_motion": "Ba 75%"}, {"frequency_cm-1": 88, "symmetry": "B3u", "allowed_in": "infrared", "gruneisen_parameter": 2.5, "slope_cm-1_per_GPa": 4.6, "kinetic_energy_and_motion": "Ba 64%, S 21%"}, {"frequency_cm-1": 90, "symmetry": "B3g", "allowed_in": "Raman", "gruneisen_parameter": 1.9, "slope_cm-1_per_GPa": 3.5, "kinetic_energy_and_motion": "Ba 93%"}, {"frequency_cm-1": 91, "symmetry": "Au", "allowed_in": "neither Raman nor infrared", "gruneisen_parameter": 2.0, "slope_cm-1_per_GPa": 3.8, "kinetic_energy_and_motion": "Ba 99%"}, {"frequency_cm-1": 94, "symmetry": "Ag", "allowed_in": "Raman", "gruneisen_parameter": 0.9, "slope_cm-1_per_GPa": 1.7, "kinetic_energy_and_motion": "Ba 65%, Mn 24%"}, {"frequency_cm-1": 105, "symmetry": "Au", "allowed_in": "neither Raman nor infrared", "gruneisen_parameter": 1.2, "slope_cm-1_per_GPa": 2.7, "kinetic_energy_and_motion": "Mn 59%, S 24%, Ba 16%"}, {"frequency_cm-1": 105, "symmetry": "B3g", "allowed_in": "Raman", "gruneisen_parameter": 1.1, "slope_cm-1_per_GPa": 2.3, "kinetic_energy_and_motion": "Mn 66%, S 27%"}, {"frequency_cm-1": 107, "symmetry": "B1u", "allowed_in": "infrared", "gruneisen_parameter": 1.2, "slope_cm-1_per_GPa": 2.8, "kinetic_energy_and_motion": "Ba 78%, Mn 16%"}, {"frequency_cm-1": 111, "symmetry": "B1u", "allowed_in": "infrared", "gruneisen_parameter": 1.7, "slope_cm-1_per_GPa": 3.9, "kinetic_energy_and_motion": "Ba 83%"}, {"frequency_cm-1": 111, "symmetry": "B2u", "allowed_in": "infrared", "gruneisen_parameter": 1.0, "slope_cm-1_per_GPa": 2.3, "kinetic_energy_and_motion": "Mn 55%, Ba 23%, S 21%"}, {"frequency_cm-1": 113, "symmetry": "B1g", "allowed_in": "Raman", "gruneisen_parameter": 0.9, "slope_cm-1_per_GPa": 2.1, "kinetic_energy_and_motion": "Mn 59%, S 22%, Ba 19%"}, {"frequency_cm-1": 114, "symmetry": "B2g", "allowed_in": "Raman", "gruneisen_parameter": 1.2, "slope_cm-1_per_GPa": 2.8, "kinetic_energy_and_motion": "Ba 68%, Mn 23%"}, {"frequency_cm-1": 117, "symmetry": "B1u", "allowed_in": "infrared", "gruneisen_parameter": 2.2, "slope_cm-1_per_GPa": 5.2, "kinetic_energy_and_motion": "Ba 38%, Mn 35%, S 26%"}, {"frequency_cm-1": 118, "symmetry": "B2g", "allowed_in": "Raman", "gruneisen_parameter": 2.2, "slope_cm-1_per_GPa": 5.5, "kinetic_energy_and_motion": "Mn 38%, S 37%, Ba 24%"}, {"frequency_cm-1": 119, "symmetry": "B3u", "allowed_in": "infrared", "gruneisen_parameter": 0.8, "slope_cm-1_per_GPa": 1.9, "kinetic_energy_and_motion": "Mn 42%, Ba 29%, S 29%"}, {"frequency_cm-1": 121, "symmetry": "Ag", "allowed_in": "Raman", "gruneisen_parameter": 2.2, "slope_cm-1_per_GPa": 5.4, "kinetic_energy_and_motion": "S 37%, Mn 35%, Ba 28%"}, {"frequency_cm-1": 121, "symmetry": "B3u", "allowed_in": "infrared", "gruneisen_parameter": 2.2, "slope_cm-1_per_GPa": 5.5, "kinetic_energy_and_motion": "S 36%, Ba 34%, Mn 30%"}, {"frequency_cm-1": 127, "symmetry": "Ag", "allowed_in": "Raman", "gruneisen_parameter": 2.0, "slope_cm-1_per_GPa": 5.2, "kinetic_energy_and_motion": "Ba 44%, S 31%, Mn 26%"}, {"frequency_cm-1": 128, "symmetry": "B1u", "allowed_in": "infrared", "gruneisen_parameter": 2.0, "slope_cm-1_per_GPa": 5.2, "kinetic_energy_and_motion": "Ba 46%, S 37%, Mn 16%"}, {"frequency_cm-1": 134, "symmetry": "B2g", "allowed_in": "Raman", "gruneisen_parameter": 1.2, "slope_cm-1_per_GPa": 3.3, "kinetic_energy_and_motion": "Ba 49%, Mn 32%, S 19%"}, {"frequency_cm-1": 166, "symmetry": "B1u", "allowed_in": "infrared", "gruneisen_parameter": 1.1, "slope_cm-1_per_GPa": 3.7, "kinetic_energy_and_motion": "S 78%, Mn 16%"}, {"frequency_cm-1": 170, "symmetry": "B3u", "allowed_in": "infrared", "gruneisen_parameter": 1.06, "slope_cm-1_per_GPa": 3.7, "kinetic_energy_and_motion": "S 92%"}, {"frequency_cm-1": 174, "symmetry": "B2g", "allowed_in": "Raman", "gruneisen_parameter": 1.25, "slope_cm-1_per_GPa": 4.5, "kinetic_energy_and_motion": "S 90%"}, {"frequency_cm-1": 175, "symmetry": "B2u", "allowed_in": "infrared", "gruneisen_parameter": 1.57, "slope_cm-1_per_GPa": 5.7, "kinetic_energy_and_motion": "S 90%"}, {"frequency_cm-1": 177, "symmetry": "B1g", "allowed_in": "Raman", "gruneisen_parameter": 1.59, "slope_cm-1_per_GPa": 5.8, "kinetic_energy_and_motion": "S 88%"}, {"frequency_cm-1": 182, "symmetry": "B3g", "allowed_in": "Raman", "gruneisen_parameter": 1.42, "slope_cm-1_per_GPa": 5.3, "kinetic_energy_and_motion": "S 99%"}, {"frequency_cm-1": 182, "symmetry": "Au", "allowed_in": "neither Raman nor infrared", "gruneisen_parameter": 1.42, "slope_cm-1_per_GPa": 5.4, "kinetic_energy_and_motion": "S 97%"}, {"frequency_cm-1": 183, "symmetry": "Ag", "allowed_in": "Raman", "gruneisen_parameter": 0.92, "slope_cm-1_per_GPa": 3.5, "kinetic_energy_and_motion": "S 88%"}, {"frequency_cm-1": 183, "symmetry": "Au", "allowed_in": "neither Raman nor infrared", "gruneisen_parameter": 1.37, "slope_cm-1_per_GPa": 5.2, "kinetic_energy_and_motion": "S 91%"}, {"frequency_cm-1": 185, "symmetry": "B2u", "allowed_in": "infrared", "gruneisen_parameter": 1.47, "slope_cm-1_per_GPa": 5.6, "kinetic_energy_and_motion": "S 84%"}, {"frequency_cm-1": 188, "symmetry": "B3g", "allowed_in": "Raman", "gruneisen_parameter": 1.46, "slope_cm-1_per_GPa": 5.7, "kinetic_energy_and_motion": "S 91%"}, {"frequency_cm-1": 189, "symmetry": "B1g", "allowed_in": "Raman", "gruneisen_parameter": 1.51, "slope_cm-1_per_GPa": 5.9, "kinetic_energy_and_motion": "S 89%"}, {"frequency_cm-1": 196, "symmetry": "B1u", "allowed_in": "infrared", "gruneisen_parameter": 1.23, "slope_cm-1_per_GPa": 5.0, "kinetic_energy_and_motion": "S 81%"}, {"frequency_cm-1": 198, "symmetry": "B3u", "allowed_in": "infrared", "gruneisen_parameter": 1.61, "slope_cm-1_per_GPa": 6.6, "kinetic_energy_and_motion": "S 85%"}, {"frequency_cm-1": 198, "symmetry": "Ag", "allowed_in": "Raman", "gruneisen_parameter": 1.62, "slope_cm-1_per_GPa": 6.7, "kinetic_energy_and_motion": "S 86%"}, {"frequency_cm-1": 204, "symmetry": "Ag", "allowed_in": "Raman", "gruneisen_parameter": 1.44, "slope_cm-1_per_GPa": 6.1, "kinetic_energy_and_motion": "S 88%"}, {"frequency_cm-1": 205, "symmetry": "B2g", "allowed_in": "Raman", "gruneisen_parameter": 1.28, "slope_cm-1_per_GPa": 5.4, "kinetic_energy_and_motion": "S 84%"}, {"frequency_cm-1": 220, "symmetry": "B2g", "allowed_in": "Raman", "gruneisen_parameter": 1.0, "slope_cm-1_per_GPa": 4.6, "kinetic_energy_and_motion": "S 90%"}, {"frequency_cm-1": 225, "symmetry": "B3u", "allowed_in": "infrared", "gruneisen_parameter": 1.08, "slope_cm-1_per_GPa": 5.0, "kinetic_energy_and_motion": "S 69%, Mn 29%"}, {"frequency_cm-1": 228, "symmetry": "B1u", "allowed_in": "infrared", "gruneisen_parameter": 1.04, "slope_cm-1_per_GPa": 4.9, "kinetic_energy_and_motion": "S 83%"}, {"frequency_cm-1": 234, "symmetry": "Ag", "allowed_in": "Raman", "gruneisen_parameter": 0.86, "slope_cm-1_per_GPa": 4.2, "kinetic_energy_and_motion": "S 79%, Mn 20%"}, {"frequency_cm-1": 243, "symmetry": "B3u", "allowed_in": "infrared", "gruneisen_parameter": 1.1, "slope_cm-1_per_GPa": 5.5, "kinetic_energy_and_motion": "S 84%"}, {"frequency_cm-1": 243, "symmetry": "B1u", "allowed_in": "infrared", "gruneisen_parameter": 0.94, "slope_cm-1_per_GPa": 4.8, "kinetic_energy_and_motion": "S 89%"}, {"frequency_cm-1": 250, "symmetry": "B2g", "allowed_in": "Raman", "gruneisen_parameter": 0.93, "slope_cm-1_per_GPa": 4.8, "kinetic_energy_and_motion": "S 90%"}, {"frequency_cm-1": 260, "symmetry": "B2u", "allowed_in": "infrared", "gruneisen_parameter": 2.09, "slope_cm-1_per_GPa": 11.3, "kinetic_energy_and_motion": "S 72%, Mn 27%; stretches Mn–S"}, {"frequency_cm-1": 261, "symmetry": "Au", "allowed_in": "neither Raman nor infrared", "gruneisen_parameter": 2.09, "slope_cm-1_per_GPa": 11.3, "kinetic_energy_and_motion": "S 72%, Mn 27%; stretches Mn–S"}, {"frequency_cm-1": 265, "symmetry": "B1g", "allowed_in": "Raman", "gruneisen_parameter": 2.05, "slope_cm-1_per_GPa": 11.2, "kinetic_energy_and_motion": "S 74%, Mn 25%; stretches Mn–S"}, {"frequency_cm-1": 265, "symmetry": "B3g", "allowed_in": "Raman", "gruneisen_parameter": 2.05, "slope_cm-1_per_GPa": 11.2, "kinetic_energy_and_motion": "S 74%, Mn 25%; stretches Mn–S"}, {"frequency_cm-1": 279, "symmetry": "Ag", "allowed_in": "Raman", "gruneisen_parameter": 1.04, "slope_cm-1_per_GPa": 6.0, "kinetic_energy_and_motion": "S 71%, Mn 29%; stretches Mn–S"}, {"frequency_cm-1": 280, "symmetry": "B3u", "allowed_in": "infrared", "gruneisen_parameter": 0.9, "slope_cm-1_per_GPa": 5.2, "kinetic_energy_and_motion": "S 66%, Mn 33%; stretches Mn–S"}, {"frequency_cm-1": 283, "symmetry": "B1u", "allowed_in": "infrared", "gruneisen_parameter": 0.94, "slope_cm-1_per_GPa": 5.5, "kinetic_energy_and_motion": "S 71%, Mn 29%; stretches Mn–S"}, {"frequency_cm-1": 294, "symmetry": "B3u", "allowed_in": "infrared", "gruneisen_parameter": 0.93, "slope_cm-1_per_GPa": 5.7, "kinetic_energy_and_motion": "S 81%, Mn 17%; stretches Mn–S"}, {"frequency_cm-1": 297, "symmetry": "B1u", "allowed_in": "infrared", "gruneisen_parameter": 0.95, "slope_cm-1_per_GPa": 5.8, "kinetic_energy_and_motion": "S 80%, Mn 19%; stretches Mn–S"}, {"frequency_cm-1": 303, "symmetry": "B2g", "allowed_in": "Raman", "gruneisen_parameter": 0.89, "slope_cm-1_per_GPa": 5.6, "kinetic_energy_and_motion": "S 75%, Mn 24%; stretches Mn–S"}, {"frequency_cm-1": 306, "symmetry": "Ag", "allowed_in": "Raman", "gruneisen_parameter": 0.88, "slope_cm-1_per_GPa": 5.6, "kinetic_energy_and_motion": "S 76%, Mn 23%; stretches Mn–S"}, {"frequency_cm-1": 322, "symmetry": "B2g", "allowed_in": "Raman", "gruneisen_parameter": 0.83, "slope_cm-1_per_GPa": 5.5, "kinetic_energy_and_motion": "S 74%, Mn 23%; stretches Mn–S"}], "bulk_modulus_GPa": 48, "percent_change_of_axes_for_1_percent_of_volume": {"a": 0.38, "b": 0.28, "c": 0.34}}, "structure": {"cell": {"a": 8.795, "b": 4.295, "c": 17.057}, "sites": [["Ba", "4c", 0.0814, 0.25, 0.2131], ["Ba", "4c", 0.2417, 0.25, 0.9557], ["Mn", "4c", 0.1267, 0.25, 0.6326], ["S", "4c", -0.0053, 0.25, 0.3989], ["S", "4c", 0.1808, 0.25, 0.7709], ["S", "4c", 0.372, 0.25, 0.5723]], "relaxed_in": "r²SCAN+rVV10", "starting_structure": "a measured one from the Crystallography Open Database"}, "ground_state": {"method": "r²SCAN+rVV10", "program": "dft", "energy_above_hull_meV_per_atom": 0, "magnetic_order": "antiferromagnetic"}, "notes_on_the_results": {"notes": ["A separate calculation of its harmonic spectrum, by frozen waves, found no imaginary mode at its own wavevectors."]}, "run_times": {"this_property": ["r²SCAN+rVV10 relaxation in a fixed cell, 7 runs (48 atoms, 36 k-points, spin-polarised): from 55 s (1 step) to 3.4 min (3 steps) on 16 vCPUs, summing to 13 min.", "r²SCAN+rVV10 finite-difference Γ-point phonons with their ground state, 3 runs (48 atoms, 18 k-points, spin-polarised): 23 to 28 min each on 16 vCPUs (AMD EPYC), summing to 75 min.", "Together these used 23 vCPU-hours."]}}